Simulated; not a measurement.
{"formula": "VIr", "space_group": "Cmmm", "property": "orbital make-up of the electronic states", "method": {"name": "r²SCAN, with Löwdin's projections of the states", "program": "our DFT code", "known_error": "In our tests on 61 crystals, our DFT code and VASP agreed within 0.05 eV on a centre and 1 point on a share nine times in ten, but another choice of orbitals often changes a share by 10 to 60% of itself, and typically moves a centre by 0.1 eV, or by 0.3 for an early metal's d and 0.7 for a metal's p."}, "notes": ["Our DFT code projects the states on free atoms' orbitals, made orthogonal by Löwdin's method, and our own script averages over energy, so counts and shares are approximate.", "A shell's centre is the mean energy of the middle 80% of its filled states, over all its element's atoms, and its marks are the means around their 10% and 90% points. Its count includes its share of the bonds, so a formally empty shell has one too.", "Energies are from the Fermi level, and states are counted down to −12 eV, or −17 for V 3d. A shell may have gaps between its marks, so its centre is a mean and needn't be a level. Weight in a distant band can pull a mark far out, and the centre too.", "Densities of states are of both spins, and are converged to about 5%, except beside narrow peaks and in dips. Those at the Fermi level are averaged over about 0.1 eV, so beside a steep edge they take in its tail.", "The rest of the states lies in shells that aren't named, such as most elements' outer s, or in no orbital, as between the atoms. Most metals' empty p shells aren't projected on, so their neighbours' counts and shares take in part of that weight.", "These states are calculated without spin–orbit coupling, which would split Ir 5d.", "The remaining notes are on the crystal's structure and ground state.", "A crystal with this formula and space group has been made, but this one began from another, predicted structure, and needn't have the same arrangement of atoms."], "caution": "The crystal's structure or ground state is in some doubt; see the notes after the results.", "structure": {"cell": {"a": 7.141, "b": 7.741, "c": 3.966}, "sites": [["V", "2a", 0, 0, 0], ["V", "2b", 0.5, 0, 0], ["V", "4j", 0, 0.2148, 0.5], ["Ir", "4e", 0.25, 0.25, 0], ["Ir", "4h", 0.2779, 0, 0.5]], "relaxed_in": "r²SCAN", "starting_structure": "a calculated one from the Alexandria database"}, "values": {"filled_shells": {"V 3d": {"electrons_per_atom": 3.9, "centre_eV": -2.4, "lower_mark_eV": -5.4, "upper_mark_eV": -0.5}, "Ir 5d": {"electrons_per_atom": 7.9, "centre_eV": -3.74, "lower_mark_eV": -5.7, "upper_mark_eV": -1.4}}, "states_at_the_fermi_level_per_eV_per_atom": 0.55, "mean_states_per_eV_per_atom_in_ranges_from_the_fermi_level": {"−1.5 to 0 eV": 0.9, "−0.3 to 0 eV": 0.57, "0 to 0.3 eV": 0.64, "0 to 1.5 eV": 1.21}, "shares_at_the_fermi_level_percent": {"V 3d": 68, "Ir 5d": 23, "the rest": 9}, "states_at_the_fermi_level_per_eV_per_atom_of_its_element": {"V 3d": 0.75, "Ir 5d": 0.25}}, "ground_state": {"method": "r²SCAN", "program": "our DFT code", "energy_above_hull_meV_per_atom": 27, "magnetic_order": "antiferromagnetic"}, "notes_on_the_results": {"notes": ["Within 1.5 eV of the Fermi level the density of states, per eV and atom and averaged over about 0.1 eV, is highest (1.72) at +1.35 eV. Within 1.5 eV of the Fermi level it is lowest (0.55) at +0.05 eV.", "The remaining notes are on the crystal's structure and ground state.", "The crystal lies 27 meV per atom above another structure of this formula, a measured one (COD 2310206) in space group Cmmm too but with its atoms arranged differently.", "DFT often gives a metal weak moments that the real one lacks, so this one's may not be real."]}, "run_times": {"this_property": ["Our DFT code, r²SCAN single point with density of states (8 atoms, 441 k-points, 2,873-point k-mesh for the density of states, spin-polarised): 1.9 min on 16 vCPUs (Intel Xeon)."]}}